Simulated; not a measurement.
{"formula": "AgAl4Se7", "space_group": "Pmn2_1", "property": "relaxed structure and formation energy", "method": {"name": "r²SCAN+rVV10", "program": "dft", "known_error": "On compounds with a large volume per atom in our tests, it missed measured formation enthalpies by 0.06 eV per atom and volumes by 1.7% on average. Its competing phases and elements may have used any of our builds. Put on one zero, their energies agreed within 0.13 meV per atom in nine of ten, but about one magnetic run in fifty ended in another state."}, "notes": ["The hull is built from a list of measured and predicted phases of these elements, in the same method. Most of those were relaxed by a learned potential and then loosely by DFT, which in a few left the potential's cell as it was.", "In our tests the cohesive energies of 22 transition metals missed by 0.4 eV per atom on average, and a compound carries its elements' errors in proportion.", "A label such as Al1 counts that element's sites, in the structure's order.", "The formation energy is relative to fcc Ag, fcc Al and trigonal Se.", "Our list of phases has no other structure of this formula, so none was compared.", "r²SCAN+rVV10 can choose the wrong magnetic order, or give one to a crystal that really has none."], "caution": "Some of these results are doubtful; see the notes after them.", "values": {"formation_energy_eV_per_atom": -0.74, "energy_above_hull_meV_per_atom": 120, "cohesive_energy_eV_per_atom": 3.83, "band_gap_eV": 0.07, "gap_is_direct": false, "least_direct_gap_eV": 0.09, "density_g_per_cm3": 3.85, "volume_Å3_per_atom": 27.61, "magnetic_order": "ferromagnetic", "kind_of_order_is_decided_in_this_method": false, "net_moment_μB_per_formula_unit": 0.99, "dimensions_of_bonding": 3, "is_polar": true, "nearest_neighbours_Å": {"Al–Se": 2.37, "Ag–Se": 2.54}, "neighbours": {"Ag": "3 Se (1 at 2.54 and 2 at 2.55 Å) [AgSe₃, with angles of 111 and 117°]", "Al1 and Al2": "4 Se at 2.37 to 2.45 Å [AlSe₄ tetrahedron, angles 102 to 118°]", "Se1 and Se3": "2 Al at 2.37 to 2.39 Å and 1 Ag at 2.54 to 2.55 Å", "Se2": "2 Al at 2.37 Å (103° apart)", "Se4": "3 Al (1 at 2.42, 1 at 2.44 and 1 at 2.45 Å)"}, "shortest_distances_of_other_pairs_Å": {"Al–Al": 3.7, "Ag–Al": 3.88}, "lowest_mixture_of_other_formulas": [{"formula": "Al2Se3", "space_group": "Pnma", "share_of_atoms": 0.625, "formation_energy_eV_per_atom": -0.996, "structure_is_by_analogy": true}, {"formula": "AgAlSe2", "space_group": "I-42d", "share_of_atoms": 0.333, "formation_energy_eV_per_atom": -0.712, "structure_is_from": "the Materials Project"}, {"formula": "Se", "share_of_atoms": 0.042}], "energy_above_that_mixture_meV_per_atom": 120}, "structure": {"cell": {"a": 14.908, "b": 6.892, "c": 6.449}, "sites": [["Ag", "2a", 0, 0.1673, 0], ["Al", "4b", 0.1274, 0.6727, 0.0737], ["Al", "4b", 0.2406, 0.8264, 0.5575], ["Se", "2a", 0, 0.8084, 0.9082], ["Se", "4b", 0.1102, 0.663, 0.4387], ["Se", "4b", 0.1414, 0.3606, 0.9141], ["Se", "4b", 0.2414, 0.1582, 0.4339]], "relaxed_in": "r²SCAN+rVV10", "before_relaxation": {"source": "a calculated one from the Alexandria database", "space_group": "Pmn2_1", "cell": {"a": 14.922, "b": 7.033, "c": 6.574}, "sites": [["Ag", "2a", 0, 0.162, 0], ["Al", "4b", 0.1281, 0.6737, 0.0901], ["Al", "4b", 0.2411, 0.8294, 0.5717], ["Se", "2a", 0, 0.8042, 0.9207], ["Se", "4b", 0.1111, 0.6656, 0.4511], ["Se", "4b", 0.1414, 0.3623, 0.9305], ["Se", "4b", 0.2411, 0.1574, 0.4465]]}}, "notes_on_the_results": {"notes": ["DFT reaches this structure both by itself and after a learned potential has taken the relaxation's first steps. No distortion of lower symmetry was looked for, except any that an order of spins or orbitals brings, so the crystal may be unstable against one.", "Through its 3 Se, Ag shares corners with 6 Al. Through its 4 Se, Al1 shares corners with 2 Ag and 5 Al (Al–Se–Al 103 to 113°). Through its 4 Se, Al2 shares corners with 1 Ag and 6 Al (Al–Se–Al 103 to 113°).", "The Al₂Se₃ in the mixture lies 5 meV per atom below a measured form, which is in space group Cc (COD 2310488).", "The magnetic order is undecided, since the lowest states are too close to rank with confidence. DFT often gives a metal weak moments that the real one lacks, so this one's may not be real.", "The band gap runs from the top of the valence bands at a point near k = (0, 0.13, 0.07) in the majority spin to the bottom of the conduction bands at a point near k = (0.5, 0.13, 0.47) in the other. The least direct gap within one spin lies at a point near k = (0.5, 0.17, 0.5). Here k is in the reciprocal axes of the conventional cell.", "In r²SCAN+rVV10, a gap as narrow as this crystal's is often half the real one, or less."]}, "run_times": {"relaxation_and_ground_state": ["The learned potential PET-MAD, first guess at the structure, which DFT may not use (24 atoms): 19 s on 4 vCPUs (AMD EPYC).", "r²SCAN+rVV10 single point, 19 runs: from 11 s (24 atoms, 60 k-points, light settings) to 2.6 min (48 atoms, 32 k-points, spin-polarised, light settings) on 16 vCPUs, summing to 19 min.", "r²SCAN+rVV10 relaxation, 3 runs (24 atoms): from 23 s (24 k-points, 6 steps) to 1.7 min (60 k-points, spin-polarised, 10 steps) on 16 vCPUs, summing to 2.6 min.", "r²SCAN+rVV10 single point with band energies, 4 runs (24 atoms, 144 k-points, spin-polarised): from 60 s (bands at 10 k-points) to 2.5 min (bands at 95 k-points) on 16 vCPUs (AMD EPYC), summing to 6.0 min.", "Together these used 7.5 vCPU-hours."]}}